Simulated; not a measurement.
{"formula": "Dy2O2(SO4)", "space_group": "C2/c", "property": "effective masses", "method": {"name": "r²SCAN without spin–orbit coupling or phonons, as the bare bands' conductivity masses, averaged over each edge's carriers at 300 K", "program": "Our DFT code and BoltzTraP2 26.3.1", "known_error": "We have no test with 4f electrons in the core, and in our tests against HSE06 with spin–orbit coupling, r²SCAN's mean masses were 8% off for the electrons of 12 semiconductors and 13% off for the holes of nine, which were mostly too light."}, "notes": ["A carrier's mass is the harmonic mean over directions.", "The distance to the next band is the least at one k-point, among the states within 0.1 eV of the edge.", "Real 4f levels, which are left out, can lie within the gap, and then take the place of a band edge.", "Values are capped at 50 mₑ. A heavier mass is only rough, and the interpolation's noise can make it far too light.", "Coordinates of k are in the reciprocal axes of the conventional cell.", "The remaining notes are on the crystal's structure and ground state.", "Dy is calculated as trivalent, with its 4f electrons held in the core, so their moment and levels are left out. Its PAW file is pslibrary's, regenerated with an added f projector that was set by agreement with VASP.", "The gap in r²SCAN is usually too narrow, but the 4f levels that are left out, above all Pr's and Tb's, can really lie inside a wide gap, and make the real one narrower still."], "values": {"electron_mass_mₑ": 1.1, "electron_masses_by_direction_mₑ": {"along b": 0.72, "at 3° from c": 0.95, "at 3° from the normal to the bc plane": 3.0}, "electron_density_of_states_mass_mₑ": 1.2, "effective_density_of_conduction_states_at_300_K_per_cm3": 3.4e+19, "conduction_bottom_at": "Γ", "distance_to_the_next_conduction_band_eV": 0.39, "hole_mass_mₑ": 2.4, "hole_masses_by_direction_mₑ": {"along b": 1.3, "along c": 2.0, "normal to the bc plane": "over 50"}, "hole_density_of_states_mass_mₑ": 12, "effective_density_of_valence_states_at_300_K_per_cm3": 1.1e+21, "valence_top_at": "near k = (0.91, 0.27, −0.4)", "distance_to_the_next_valence_band_eV": 0.0}, "structure": {"cell": {"a": 13.353, "b": 4.142, "c": 7.99, "beta": 107.94}, "sites": [["Dy", "8f", 0.1713, 0.0094, 0.0846], ["S", "4e", 0, 0.4449, 0.25], ["O", "8f", 0.0004, 0.2321, 0.4002], ["O", "8f", 0.0951, 0.3545, 0.7982], ["O", "8f", 0.2452, 0.481, 0.6229]], "relaxed_in": "r²SCAN", "starting_structure": "a calculated one from the Open Quantum Materials Database"}, "ground_state": {"method": "r²SCAN", "program": "our DFT code", "energy_above_hull_meV_per_atom": 0, "magnetic_order_without_4f_moments": "none"}, "notes_on_the_results": {"notes": ["Holes, whose edge lies at a point near k = (0.91, 0.27, −0.4): 1.34 mₑ along b, 2.00 along c and 99 normal to the bc plane, with a harmonic mean of 2.39. Their density-of-states mass, with all bands and valleys, is 12.1 mₑ. At the edge's own wavevector, the next band lies 0.05 eV lower. Among the states within 0.1 eV of the edge, that vertical distance falls to zero."]}, "run_times": {"this_property": ["Our DFT code, r²SCAN single point with band energies, 5 runs (18 atoms, 60 k-points): from 7 s (bands at 72 k-points) to 14 s (bands at 320 k-points) on 16 vCPUs (AMD EPYC), summing to 59 s.", "Our DFT code, r²SCAN single point with band energies (18 atoms, 60 k-points, bands at 1 k-point): 8 s on 4 vCPUs (AMD EPYC).", "BoltzTraP2, band interpolation and Boltzmann transport (18 atoms, 6 bands, 581 irreducible k-points): 13 s on 4 vCPUs (AMD EPYC).", "Together these used 17 vCPU-minutes."]}}